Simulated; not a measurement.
{"formula": "NbNi2P2", "space_group": "P-3m1", "property": "Bader charges", "method": {"name": "r²SCAN, with Bader's analysis of the density", "program": "our DFT code", "known_error": "In our tests on over 100 crystals, our DFT code's and VASP's mean charges of an element differed by 0.01 e in the median, and by about 0.3 e at most, in perchlorates, where our DFT code's match a calculation with all the electrons."}, "notes": ["A Bader charge is not an oxidation state: in a salt it's usually smaller, and in an alloy it also counts how the atoms share the space.", "Our own script averages the atoms' charges, and gives any maximum of the density on a bond between two like atoms of a non-metal or metalloid to those atoms.", "Electrons between the atoms, as in an electride, count as an atom's unless the density has a maximum there."], "structure": {"cell": {"a": 3.651, "c": 5.835}, "sites": [["Nb", "1a", 0, 0, 0], ["Ni", "2d", "1/3", "2/3", 0.3521], ["P", "2d", "1/3", "2/3", 0.7379]], "relaxed_in": "r²SCAN", "starting_structure": "a calculated one from the Alexandria database"}, "values": {"mean_charges_e": {"Nb": 1.44, "Ni": 0.1, "P": -0.82}, "mean_basin_volumes_Å3": {"Nb": 13.2, "Ni": 11.1, "P": 15.9}}, "ground_state": {"method": "r²SCAN", "program": "our DFT code", "energy_above_hull_meV_per_atom": 6, "magnetic_order": "none"}, "run_times": {"this_property": ["Our DFT code, r²SCAN single point with Bader charges (5 atoms, 1,728 k-points): 18 s on 4 vCPUs (AMD EPYC)."]}}